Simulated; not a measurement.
{"material": "amorphous Nb₀.₆Dy₀.₄O₂.₁ on 4H-SiC", "family": "amorphous insulators on GaN and silicon carbide", "design": {"channel": "4H-SiC", "host": "Nb", "guest": "Dy", "share": 0.4, "nitrogen": 0}, "what": "one periodic stack of amorphous Nb₀.₆Dy₀.₄O₂.₁ and 4H-SiC(0001), with two interfaces", "formula": "Dy12Nb18C120H24O75Si120", "method": "Quenched from the melt with the learned potential PET-MAD, and partly relaxed in r²SCAN (our DFT code) with the channel's inner planes held. The barriers use this stack's line-up, HSE06 edges for the channel, and dielectric-dependent PBE0 edges for the vibrating glass. The channel is two mirrored halves, whose backs are capped with hydrogen and face each other across a gap.", "check_against_measurements": {"summary": "Barriers for holes were compared with 18 photoemission values from three groups, mostly of simple oxides on GaN. A change of insulator within one group's values was 0.63 eV off, against 1.03 eV for predicting no change, but among the metal oxides alone it was hardly better than predicting no change. Barriers for electrons failed the same check (1.6 eV off, no better than no change), and oxynitrides, the interface's own dipole and the other properties are unchecked.", "properties": {"barrier for holes": {"bar": "missed, with an error in a change of 0.63 eV, where 0.5 was allowed and predicting no change gives 1.03", "least_change_taken_as_resolved": "0.65 eV"}}, "failed": {"barrier for electrons": "an error in a change of 1.63 eV, against a bar of 0.50 and 1.60 for predicting no change"}}, "known_limit": "Against 12 measured cases on GaN and SiC, ten of this method's conduction edges were within about 0.8 eV, as often high as low. MgO's was about 3 eV too low, and that of an oxide of Al and Ti 1.5 eV too high. So a change in the barrier for electrons between insulators was no better than predicting none. Where our DFT code holds a lanthanide's 4f shell in the core, it uses pslibrary's PAW files with an added f projector. That projector was set by agreement with VASP, so a repeat in VASP isn't wholly independent.", "caveats": ["The learned potential treated Dy as Y. DFT has Dy with its 4f shell in the core, so the edges leave out any 4f levels.", "By our own rule, a cell is partly crystallised if its cations' strongest Bragg peak is over half a perfect crystal's. Glassy ones have 0.15 to 0.4 of it, and some lie between.", "The hybrid's gaps of these glasses can miss those of real films by about 2 eV either way. Silica's is 9.9 eV against a measured 8.9 (Afanas'ev and Stesmans, 2000), and MgO's barriers on GaN are 2.3 eV for holes and 0.1 for electrons, against a measured 1.2 and 2.8 (Supardan and colleagues, 2019)."], "quench_ps": 13.8, "partly_crystallised": false, "strongest_bragg_peak_of_the_cations": 0.264, "barriers_ev": {"electrons": -0.389, "holes": 2.46}, "r2scan_gap_at_one_k_point_ev": 1.082, "largest_force_left_ev_angstrom": 0.059, "structure_from_learned_potential": {"lattice_angstrom": [[9.228, 5.328, 0.0], [-9.228, 5.328, 0.0], [0.0, 0.0, 46.966]], "sites_fractional": [["Si", 0.9986, 0.5042, 0.5843], ["Si", 0.1611, 0.8327, 0.5854], ["Si", 0.001, 0.0078, 0.5842], ["Si", 0.1677, 0.3372, 0.5824], ["Si", 0.3344, 0.6698, 0.5838], ["Si", 0.3303, 0.1658, 0.5828], ["Si", 0.5026, 0.5012, 0.5868], ["Si", 0.665, 0.8388, 0.5841], ["Si", 0.4973, 0.0023, 0.5839], ["Si", 0.6635, 0.3331, 0.5823], ["Si", 0.8312, 0.6702, 0.5834], ["Si", 0.833, 0.171, 0.5852], ["C", 0.1653, 0.6694, 0.5706], ["C", 0.3286, 0.9986, 0.5707], ["C", 0.1668, 0.1699, 0.5695], ["C", 0.3369, 0.5027, 0.5708], ["C", 0.4993, 0.8369, 0.5701], ["C", 0.497, 0.3343, 0.5705], ["C", 0.6643, 0.6692, 0.5711], ["C", 0.8335, 0.004, 0.5708], ["C", 0.6658, 0.1679, 0.5701], ["C", 0.8317, 0.5025, 0.5704], ["C", 0.9986, 0.8375, 0.571], ["C", 0.9996, 0.3374, 0.5708], ["Si", 0.1664, 0.6673, 0.5304], ["Si", 0.3322, 0.9992, 0.5302], ["Si", 0.1666, 0.167, 0.5297], ["Si", 0.3347, 0.5006, 0.5304], ["Si", 0.5, 0.834, 0.5301], ["Si", 0.4991, 0.3338, 0.5301], ["Si", 0.6657, 0.6669, 0.5305], ["Si", 0.8333, 0.0006, 0.5304], ["Si", 0.6666, 0.1665, 0.5301], ["Si", 0.8333, 0.5004, 0.53], ["Si", 0.9999, 0.8342, 0.5304], ["Si", 0.9997, 0.3341, 0.5303], ["C", 0.1667, 0.5, 0.5166], ["C", 0.3333, 0.8333, 0.5166], ["C", 0.1667, 1.0, 0.5166], ["C", 0.3333, 0.3333, 0.5166], ["C", 0.5, 0.6667, 0.5166], ["C", 0.5, 0.1667, 0.5166], ["C", 0.6667, 0.5, 0.5166], ["C", 0.8333, 0.8333, 0.5166], ["C", 0.6667, 1.0, 0.5166], ["C", 0.8333, 0.3333, 0.5166], ["C", 0.0, 0.6667, 0.5166], ["C", 0.0, 0.1667, 0.5166], ["Si", 0.1667, 0.5, 0.4763], ["Si", 0.3333, 0.8333, 0.4763], ["Si", 0.1667, 1.0, 0.4763], ["Si", 0.3333, 0.3333, 0.4763], ["Si", 0.5, 0.6667, 0.4763], ["Si", 0.5, 0.1667, 0.4763], ["Si", 0.6667, 0.5, 0.4763], ["Si", 0.8333, 0.8333, 0.4763], ["Si", 0.6667, 1.0, 0.4763], ["Si", 0.8333, 0.3333, 0.4763], ["Si", 0.0, 0.6667, 0.4763], ["Si", 0.0, 0.1667, 0.4763], ["C", 0.1667, 0.6667, 0.4628], ["C", 0.3333, 0.0, 0.4628], ["C", 0.1667, 0.1667, 0.4628], ["C", 0.3333, 0.5, 0.4628], ["C", 0.5, 0.8333, 0.4628], ["C", 0.5, 0.3333, 0.4628], ["C", 0.6667, 0.6667, 0.4628], ["C", 0.8333, 0.0, 0.4628], ["C", 0.6667, 0.1667, 0.4628], ["C", 0.8333, 0.5, 0.4628], ["C", 0.0, 0.8333, 0.4628], ["C", 0.0, 0.3333, 0.4628], ["Si", 0.1667, 0.6667, 0.4226], ["Si", 0.3333, 0.0, 0.4226], ["Si", 0.1667, 0.1667, 0.4226], ["Si", 0.3333, 0.5, 0.4226], ["Si", 0.5, 0.8333, 0.4226], ["Si", 0.5, 0.3333, 0.4226], ["Si", 0.6667, 0.6667, 0.4226], ["Si", 0.8333, 0.0, 0.4226], ["Si", 0.6667, 0.1667, 0.4226], ["Si", 0.8333, 0.5, 0.4226], ["Si", 0.0, 0.8333, 0.4226], ["Si", 0.0, 0.3333, 0.4226], ["C", 1.0, 0.5, 0.4094], ["C", 0.1667, 0.8333, 0.4094], ["C", 0.0, 0.0, 0.4094], ["C", 0.1667, 0.3333, 0.4094], ["C", 0.3333, 0.6667, 0.4094], ["C", 0.3333, 0.1667, 0.4094], ["C", 0.5, 0.5, 0.4094], ["C", 0.6667, 0.8333, 0.4094], ["C", 0.5, 1.0, 0.4094], ["C", 0.6667, 0.3333, 0.4094], ["C", 0.8333, 0.6667, 0.4094], ["C", 0.8333, 0.1667, 0.4094], ["Si", 1.0, 0.5, 0.369], ["Si", 0.1667, 0.8333, 0.369], ["Si", 0.0, 0.0, 0.369], ["Si", 0.1667, 0.3333, 0.369], ["Si", 0.3333, 0.6667, 0.369], ["Si", 0.3333, 0.1667, 0.369], ["Si", 0.5, 0.5, 0.369], ["Si", 0.6667, 0.8333, 0.369], ["Si", 0.5, 1.0, 0.369], ["Si", 0.6667, 0.3333, 0.369], ["Si", 0.8333, 0.6667, 0.369], ["Si", 0.8333, 0.1667, 0.369], ["C", 0.1667, 0.6667, 0.3556], ["C", 0.3333, 0.0, 0.3556], ["C", 0.1667, 0.1667, 0.3556], ["C", 0.3333, 0.5, 0.3556], ["C", 0.5, 0.8333, 0.3556], ["C", 0.5, 0.3333, 0.3556], ["C", 0.6667, 0.6667, 0.3556], ["C", 0.8333, 0.0, 0.3556], ["C", 0.6667, 0.1667, 0.3556], ["C", 0.8333, 0.5, 0.3556], ["C", 0.0, 0.8333, 0.3556], ["C", 0.0, 0.3333, 0.3556], ["H", 0.1667, 0.6667, 0.3328], ["H", 0.3333, 0.0, 0.3328], ["H", 0.1667, 0.1667, 0.3328], ["H", 0.3333, 0.5, 0.3328], ["H", 0.5, 0.8333, 0.3328], ["H", 0.5, 0.3333, 0.3328], ["H", 0.6667, 0.6667, 0.3328], ["H", 0.8333, 0.0, 0.3328], ["H", 0.6667, 0.1667, 0.3328], ["H", 0.8333, 0.5, 0.3328], ["H", 0.0, 0.8333, 0.3328], ["H", 0.0, 0.3333, 0.3328], ["Si", 0.0018, 0.4997, 0.9995], ["Si", 0.1675, 0.8348, 0.9992], ["Si", 0.9988, 0.0009, 0.9994], ["Si", 0.1715, 0.3389, 0.0003], ["Si", 0.3344, 0.6724, 0.0004], ["Si", 0.3325, 0.1688, 1.0], ["Si", 0.5033, 0.5023, 0.0014], ["Si", 0.6669, 0.8342, 0.0004], ["Si", 0.5017, 0.0063, 0.0011], ["Si", 0.6679, 0.3344, 0.0012], ["Si", 0.8346, 0.6659, 0.001], ["Si", 0.8363, 0.1694, 0.999], ["C", 0.1671, 0.6692, 0.0132], ["C", 0.3324, 0.002, 0.0134], ["C", 0.1671, 0.169, 0.013], ["C", 0.3374, 0.506, 0.0135], ["C", 0.5018, 0.8379, 0.0132], ["C", 0.4999, 0.3336, 0.0139], ["C", 0.6688, 0.669, 0.0139], ["C", 0.8326, 0.0007, 0.0129], ["C", 0.6692, 0.1692, 0.0137], ["C", 0.8344, 0.4997, 0.0138], ["C", 0.0012, 0.8342, 0.0129], ["C", 0.0032, 0.3344, 0.0134], ["Si", 0.1665, 0.6671, 0.0534], ["Si", 0.3328, 0.0002, 0.0536], ["Si", 0.1666, 0.167, 0.0534], ["Si", 0.3337, 0.5011, 0.0537], ["Si", 0.5004, 0.8342, 0.0537], ["Si", 0.4998, 0.333, 0.0539], ["Si", 0.6672, 0.6672, 0.0539], ["Si", 0.8332, 0.0003, 0.0533], ["Si", 0.6674, 0.1672, 0.0537], ["Si", 0.8336, 0.4997, 0.0537], ["Si", 0.0005, 0.8335, 0.0533], ["Si", 0.0006, 0.3333, 0.0534], ["C", 0.1667, 0.5, 0.0669], ["C", 0.3333, 0.8333, 0.0669], ["C", 0.1667, 1.0, 0.0669], ["C", 0.3333, 0.3333, 0.0669], ["C", 0.5, 0.6667, 0.0669], ["C", 0.5, 0.1667, 0.0669], ["C", 0.6667, 0.5, 0.0669], ["C", 0.8333, 0.8333, 0.0669], ["C", 0.6667, 1.0, 0.0669], ["C", 0.8333, 0.3333, 0.0669], ["C", 0.0, 0.6667, 0.0669], ["C", 0.0, 0.1667, 0.0669], ["Si", 0.1667, 0.5, 0.1072], ["Si", 0.3333, 0.8333, 0.1072], ["Si", 0.1667, 1.0, 0.1072], ["Si", 0.3333, 0.3333, 0.1072], ["Si", 0.5, 0.6667, 0.1072], ["Si", 0.5, 0.1667, 0.1072], ["Si", 0.6667, 0.5, 0.1072], ["Si", 0.8333, 0.8333, 0.1072], ["Si", 0.6667, 1.0, 0.1072], ["Si", 0.8333, 0.3333, 0.1072], ["Si", 0.0, 0.6667, 0.1072], ["Si", 0.0, 0.1667, 0.1072], ["C", 0.1667, 0.6667, 0.1206], ["C", 0.3333, 0.0, 0.1206], ["C", 0.1667, 0.1667, 0.1206], ["C", 0.3333, 0.5, 0.1206], ["C", 0.5, 0.8333, 0.1206], ["C", 0.5, 0.3333, 0.1206], ["C", 0.6667, 0.6667, 0.1206], ["C", 0.8333, 0.0, 0.1206], ["C", 0.6667, 0.1667, 0.1206], ["C", 0.8333, 0.5, 0.1206], ["C", 0.0, 0.8333, 0.1206], ["C", 0.0, 0.3333, 0.1206], ["Si", 0.1667, 0.6667, 0.1608], ["Si", 0.3333, 0.0, 0.1608], ["Si", 0.1667, 0.1667, 0.1608], ["Si", 0.3333, 0.5, 0.1608], ["Si", 0.5, 0.8333, 0.1608], ["Si", 0.5, 0.3333, 0.1608], ["Si", 0.6667, 0.6667, 0.1608], ["Si", 0.8333, 0.0, 0.1608], ["Si", 0.6667, 0.1667, 0.1608], ["Si", 0.8333, 0.5, 0.1608], ["Si", 0.0, 0.8333, 0.1608], ["Si", 0.0, 0.3333, 0.1608], ["C", 1.0, 0.5, 0.1741], ["C", 0.1667, 0.8333, 0.1741], ["C", 0.0, 0.0, 0.1741], ["C", 0.1667, 0.3333, 0.1741], ["C", 0.3333, 0.6667, 0.1741], ["C", 0.3333, 0.1667, 0.1741], ["C", 0.5, 0.5, 0.1741], ["C", 0.6667, 0.8333, 0.1741], ["C", 0.5, 1.0, 0.1741], ["C", 0.6667, 0.3333, 0.1741], ["C", 0.8333, 0.6667, 0.1741], ["C", 0.8333, 0.1667, 0.1741], ["Si", 1.0, 0.5, 0.2144], ["Si", 0.1667, 0.8333, 0.2144], ["Si", 0.0, 0.0, 0.2144], ["Si", 0.1667, 0.3333, 0.2144], ["Si", 0.3333, 0.6667, 0.2144], ["Si", 0.3333, 0.1667, 0.2144], ["Si", 0.5, 0.5, 0.2144], ["Si", 0.6667, 0.8333, 0.2144], ["Si", 0.5, 1.0, 0.2144], ["Si", 0.6667, 0.3333, 0.2144], ["Si", 0.8333, 0.6667, 0.2144], ["Si", 0.8333, 0.1667, 0.2144], ["C", 0.1667, 0.6667, 0.2279], ["C", 0.3333, 0.0, 0.2279], ["C", 0.1667, 0.1667, 0.2279], ["C", 0.3333, 0.5, 0.2279], ["C", 0.5, 0.8333, 0.2279], ["C", 0.5, 0.3333, 0.2279], ["C", 0.6667, 0.6667, 0.2279], ["C", 0.8333, 0.0, 0.2279], ["C", 0.6667, 0.1667, 0.2279], ["C", 0.8333, 0.5, 0.2279], ["C", 0.0, 0.8333, 0.2279], ["C", 0.0, 0.3333, 0.2279], ["H", 0.1667, 0.6667, 0.2507], ["H", 0.3333, 0.0, 0.2507], ["H", 0.1667, 0.1667, 0.2507], ["H", 0.3333, 0.5, 0.2507], ["H", 0.5, 0.8333, 0.2507], ["H", 0.5, 0.3333, 0.2507], ["H", 0.6667, 0.6667, 0.2507], ["H", 0.8333, 0.0, 0.2507], ["H", 0.6667, 0.1667, 0.2507], ["H", 0.8333, 0.5, 0.2507], ["H", 0.0, 0.8333, 0.2507], ["H", 0.0, 0.3333, 0.2507], ["O", 0.5578, 0.9655, 0.7226], ["Nb", 0.3717, 0.4295, 0.6894], ["O", 0.7957, 0.4747, 0.6627], ["O", 0.3371, 0.6924, 0.9655], ["Dy", 0.1817, 0.5198, 0.6462], ["O", 0.2798, 0.7788, 0.8317], ["Dy", 0.6808, 0.705, 0.6504], ["Nb", 0.5955, 0.7592, 0.9274], ["O", 0.5085, 0.7131, 0.7285], ["O", 0.7511, 0.4398, 0.7781], ["O", 0.0424, 0.1487, 0.7765], ["Nb", 0.5941, 0.3512, 0.6534], ["O", 0.6563, 0.1825, 0.9164], ["O", 0.1682, 0.6624, 0.914], ["O", 0.8368, 0.1768, 0.965], ["O", 0.6491, 0.329, 0.6169], ["Nb", 0.5001, 0.1589, 0.9376], ["Dy", 0.285, 0.561, 0.8392], ["Dy", 0.6681, 0.0235, 0.6483], ["Nb", 0.4029, 0.7854, 0.7028], ["O", 0.127, 0.041, 0.6704], ["O", 0.255, 0.4502, 0.8013], ["O", 0.5104, 0.4987, 0.9665], ["O", 0.2262, 0.3471, 0.8588], ["Nb", 0.9604, 0.6509, 0.649], ["O", 0.3144, 0.4024, 0.7262], ["Dy", 0.9353, 0.9455, 0.6992], ["Dy", 0.1308, 0.0087, 0.9319], ["O", 0.0053, 0.1091, 0.8402], ["O", 0.9454, 0.6917, 0.7446], ["Dy", 0.684, 0.0395, 0.8861], ["O", 0.6565, 0.0031, 0.8412], ["O", 0.4541, 0.2295, 0.7422], ["Nb", 0.9372, 0.2051, 0.7528], ["Dy", 0.9617, 0.8885, 0.7766], ["O", 0.7413, 0.9, 0.9071], ["O", 0.8287, 0.1721, 0.6194], ["O", 0.1652, 0.981, 0.8049], ["O", 0.4344, 0.283, 0.8027], ["O", 0.8225, 0.6472, 0.9663], ["O", 0.9012, 0.7574, 0.6715], ["O", 0.3348, 0.1734, 0.9644], ["O", 0.5682, 0.1794, 0.6665], ["O", 0.2474, 0.6704, 0.7246], ["Nb", 0.5462, 0.3749, 0.7722], ["O", 0.7863, 0.8543, 0.8066], ["O", 0.5777, 0.506, 0.6811], ["O", 0.5217, 0.5008, 0.6218], ["O", 0.4829, 0.8507, 0.9147], ["O", 0.6639, 0.8474, 0.6189], ["Nb", 0.2067, 0.8251, 0.8009], ["O", 0.9985, 0.9976, 0.9654], ["O", 0.4421, 0.8659, 0.6658], ["O", 0.8083, 0.8849, 0.7425], ["O", 0.0001, 0.5169, 0.6195], ["O", 0.1788, 0.3271, 0.6703], ["O", 0.9501, 0.1556, 0.717], ["O", 0.3349, 0.9362, 0.7685], ["Dy", 0.3198, 0.5636, 0.7587], ["O", 0.8331, 0.6736, 0.6185], ["Nb", 0.6221, 0.8476, 0.8183], ["O", 0.522, 0.5274, 0.7687], ["O", 0.6597, 0.331, 0.9656], ["O", 0.9201, 0.2097, 0.8932], ["O", 0.4908, 0.0062, 0.6183], ["O", 0.0485, 0.0039, 0.8904], ["Nb", 0.6372, 0.8907, 0.7482], ["O", 0.164, 0.6464, 0.7798], ["O", 0.1196, 0.6706, 0.6682], ["O", 0.515, 0.8058, 0.7824], ["O", 0.3997, 0.5615, 0.9194], ["O", 0.5044, 0.3381, 0.9241], ["Nb", 0.2974, 0.7934, 0.9357], ["O", 0.3784, 0.2706, 0.6662], ["O", 0.9843, 0.4013, 0.7551], ["O", 0.318, 0.9408, 0.703], ["O", 0.2015, 0.3599, 0.9655], ["O", 0.9887, 0.7063, 0.7999], ["O", 0.1464, 0.827, 0.6208], ["O", 0.4958, 0.0219, 0.9661], ["Nb", 0.181, 0.1825, 0.643], ["O", 0.7428, 0.9024, 0.6763], ["O", 0.3383, 0.9993, 0.9203], ["O", 0.0014, 0.4949, 0.9657], ["Dy", 0.2022, 0.225, 0.8121], ["O", 0.1775, 0.8403, 0.9637], ["O", 0.1701, 0.3354, 0.6176], ["Nb", 0.3134, 0.0284, 0.7365], ["Dy", 0.3243, 0.9708, 0.652], ["O", 0.6513, 0.8178, 0.9652], ["O", 0.0238, 0.0391, 0.6189], ["Nb", 0.9546, 0.5669, 0.7681], ["O", 0.1287, 0.9967, 0.7384], ["O", 0.2066, 0.2395, 0.9157], ["O", 0.5153, 0.6919, 0.8417], ["O", 0.3331, 0.6643, 0.6179], ["O", 0.3187, 0.1559, 0.6186], ["O", 0.8272, 0.4816, 0.9166], ["O", 0.3782, 0.605, 0.6786], ["Dy", 0.9072, 0.3371, 0.9326], ["Nb", 0.0637, 0.173, 0.8758], ["O", 0.6724, 0.6363, 0.9163], ["Nb", 0.3457, 0.3896, 0.937], ["Nb", 0.7073, 0.5113, 0.9376], ["O", 0.7482, 0.0867, 0.7668]]}, "structure_after_r2scan": {"lattice_angstrom": [[9.228, 5.328, 0.0], [-9.228, 5.328, 0.0], [0.0, 0.0, 46.966]], "sites_fractional": [["Si", 0.9999, 0.5001, 0.5837], ["Si", 0.1604, 0.8295, 0.5842], ["Si", 0.0005, 0.0044, 0.5835], ["Si", 0.1676, 0.3333, 0.5822], ["Si", 0.3332, 0.667, 0.5832], ["Si", 0.3306, 0.1629, 0.5819], ["Si", 0.5005, 0.5009, 0.5857], ["Si", 0.6658, 0.8349, 0.5836], ["Si", 0.4968, 0.9981, 0.584], ["Si", 0.6618, 0.3302, 0.5828], ["Si", 0.831, 0.6661, 0.583], ["Si", 0.8325, 0.1677, 0.5848], ["C", 0.1649, 0.6667, 0.5701], ["C", 0.3295, 0.9959, 0.5704], ["C", 0.1667, 0.1669, 0.5691], ["C", 0.3347, 0.5004, 0.5703], ["C", 0.4996, 0.834, 0.5701], ["C", 0.497, 0.3327, 0.5705], ["C", 0.6654, 0.6669, 0.5706], ["C", 0.8332, 0.0015, 0.5706], ["C", 0.6646, 0.1655, 0.5705], ["C", 0.8314, 0.4983, 0.5707], ["C", 0.9976, 0.8344, 0.5707], ["C", 0.9996, 0.3336, 0.5707], ["Si", 0.1663, 0.6667, 0.5301], ["Si", 0.3325, 0.9986, 0.53], ["Si", 0.1666, 0.1667, 0.5294], ["Si", 0.3341, 0.5001, 0.5302], ["Si", 0.5, 0.8335, 0.5301], ["Si", 0.4992, 0.3335, 0.5301], ["Si", 0.6661, 0.6666, 0.5303], ["Si", 0.8333, 0.0002, 0.5303], ["Si", 0.6663, 0.1661, 0.5302], ["Si", 0.833, 0.4994, 0.5301], ["Si", 0.9995, 0.8337, 0.5301], ["Si", 0.9997, 0.3334, 0.5302], ["C", 0.1667, 0.5, 0.5166], ["C", 0.3333, 0.8333, 0.5166], ["C", 0.1667, 1.0, 0.5166], ["C", 0.3333, 0.3333, 0.5166], ["C", 0.5, 0.6667, 0.5166], ["C", 0.5, 0.1667, 0.5166], ["C", 0.6667, 0.5, 0.5166], ["C", 0.8333, 0.8333, 0.5166], ["C", 0.6667, 1.0, 0.5166], ["C", 0.8333, 0.3333, 0.5166], ["C", 0.0, 0.6667, 0.5166], ["C", 0.0, 0.1667, 0.5166], ["Si", 0.1667, 0.5, 0.4763], ["Si", 0.3333, 0.8333, 0.4763], ["Si", 0.1667, 1.0, 0.4763], ["Si", 0.3333, 0.3333, 0.4763], ["Si", 0.5, 0.6667, 0.4763], ["Si", 0.5, 0.1667, 0.4763], ["Si", 0.6667, 0.5, 0.4763], ["Si", 0.8333, 0.8333, 0.4763], ["Si", 0.6667, 1.0, 0.4763], ["Si", 0.8333, 0.3333, 0.4763], ["Si", 0.0, 0.6667, 0.4763], ["Si", 0.0, 0.1667, 0.4763], ["C", 0.1667, 0.6667, 0.4628], ["C", 0.3333, 0.0, 0.4628], ["C", 0.1667, 0.1667, 0.4628], ["C", 0.3333, 0.5, 0.4628], ["C", 0.5, 0.8333, 0.4628], ["C", 0.5, 0.3333, 0.4628], ["C", 0.6667, 0.6667, 0.4628], ["C", 0.8333, 0.0, 0.4628], ["C", 0.6667, 0.1667, 0.4628], ["C", 0.8333, 0.5, 0.4628], ["C", 0.0, 0.8333, 0.4628], ["C", 0.0, 0.3333, 0.4628], ["Si", 0.1667, 0.6667, 0.4226], ["Si", 0.3333, 0.0, 0.4226], ["Si", 0.1667, 0.1667, 0.4226], ["Si", 0.3333, 0.5, 0.4226], ["Si", 0.5, 0.8333, 0.4226], ["Si", 0.5, 0.3333, 0.4226], ["Si", 0.6667, 0.6667, 0.4226], ["Si", 0.8333, 0.0, 0.4226], ["Si", 0.6667, 0.1667, 0.4226], ["Si", 0.8333, 0.5, 0.4226], ["Si", 0.0, 0.8333, 0.4226], ["Si", 0.0, 0.3333, 0.4226], ["C", 1.0, 0.5, 0.4094], ["C", 0.1667, 0.8333, 0.4094], ["C", 0.0, 0.0, 0.4094], ["C", 0.1667, 0.3333, 0.4094], ["C", 0.3333, 0.6667, 0.4094], ["C", 0.3333, 0.1667, 0.4094], ["C", 0.5, 0.5, 0.4094], ["C", 0.6667, 0.8333, 0.4094], ["C", 0.5, 1.0, 0.4094], ["C", 0.6667, 0.3333, 0.4094], ["C", 0.8333, 0.6667, 0.4094], ["C", 0.8333, 0.1667, 0.4094], ["Si", 1.0, 0.5, 0.369], ["Si", 0.1667, 0.8333, 0.369], ["Si", 0.0, 0.0, 0.369], ["Si", 0.1667, 0.3333, 0.369], ["Si", 0.3333, 0.6667, 0.369], ["Si", 0.3333, 0.1667, 0.369], ["Si", 0.5, 0.5, 0.369], ["Si", 0.6667, 0.8333, 0.369], ["Si", 0.5, 1.0, 0.369], ["Si", 0.6667, 0.3333, 0.369], ["Si", 0.8333, 0.6667, 0.369], ["Si", 0.8333, 0.1667, 0.369], ["C", 0.1667, 0.6667, 0.3556], ["C", 0.3333, 0.0, 0.3556], ["C", 0.1667, 0.1667, 0.3556], ["C", 0.3333, 0.5, 0.3556], ["C", 0.5, 0.8333, 0.3556], ["C", 0.5, 0.3333, 0.3556], ["C", 0.6667, 0.6667, 0.3556], ["C", 0.8333, 0.0, 0.3556], ["C", 0.6667, 0.1667, 0.3556], ["C", 0.8333, 0.5, 0.3556], ["C", 0.0, 0.8333, 0.3556], ["C", 0.0, 0.3333, 0.3556], ["H", 0.1667, 0.6667, 0.3328], ["H", 0.3333, 0.0, 0.3328], ["H", 0.1667, 0.1667, 0.3328], ["H", 0.3333, 0.5, 0.3328], ["H", 0.5, 0.8333, 0.3328], ["H", 0.5, 0.3333, 0.3328], ["H", 0.6667, 0.6667, 0.3328], ["H", 0.8333, 0.0, 0.3328], ["H", 0.6667, 0.1667, 0.3328], ["H", 0.8333, 0.5, 0.3328], ["H", 0.0, 0.8333, 0.3328], ["H", 0.0, 0.3333, 0.3328], ["Si", 0.0011, 0.4972, 0.9989], ["Si", 0.1671, 0.8327, 0.9992], ["Si", 0.9981, 0.9993, 0.9993], ["Si", 0.1704, 0.3357, 0.0001], ["Si", 0.3342, 0.6697, 0.0002], ["Si", 0.332, 0.1665, 0.9999], ["Si", 0.5033, 0.5007, 0.001], ["Si", 0.6666, 0.8322, 0.0003], ["Si", 0.5013, 0.0032, 0.0012], ["Si", 0.6672, 0.3319, 0.0012], ["Si", 0.8342, 0.6641, 0.0006], ["Si", 0.835, 0.1666, 0.9989], ["C", 0.1666, 0.6666, 0.0128], ["C", 0.3323, 0.0001, 0.0132], ["C", 0.1667, 0.167, 0.0129], ["C", 0.3367, 0.5035, 0.013], ["C", 0.5012, 0.8353, 0.0131], ["C", 0.4997, 0.3322, 0.0135], ["C", 0.6686, 0.6671, 0.0136], ["C", 0.8322, 0.999, 0.0128], ["C", 0.6685, 0.167, 0.0136], ["C", 0.8344, 0.4981, 0.0134], ["C", 0.0008, 0.8325, 0.0126], ["C", 0.0025, 0.3324, 0.013], ["Si", 0.1663, 0.6665, 0.0533], ["Si", 0.3327, 0.9999, 0.0536], ["Si", 0.1664, 0.1666, 0.0533], ["Si", 0.3337, 0.5007, 0.0535], ["Si", 0.5003, 0.8338, 0.0536], ["Si", 0.4996, 0.3328, 0.0538], ["Si", 0.6671, 0.6668, 0.0538], ["Si", 0.8331, 0.9999, 0.0532], ["Si", 0.6673, 0.1668, 0.0537], ["Si", 0.8337, 0.4994, 0.0536], ["Si", 0.0002, 0.833, 0.0532], ["Si", 0.0004, 0.3329, 0.0532], ["C", 0.1667, 0.5, 0.0669], ["C", 0.3333, 0.8333, 0.0669], ["C", 0.1667, 1.0, 0.0669], ["C", 0.3333, 0.3333, 0.0669], ["C", 0.5, 0.6667, 0.0669], ["C", 0.5, 0.1667, 0.0669], ["C", 0.6667, 0.5, 0.0669], ["C", 0.8333, 0.8333, 0.0669], ["C", 0.6667, 1.0, 0.0669], ["C", 0.8333, 0.3333, 0.0669], ["C", 0.0, 0.6667, 0.0669], ["C", 0.0, 0.1667, 0.0669], ["Si", 0.1667, 0.5, 0.1072], ["Si", 0.3333, 0.8333, 0.1072], ["Si", 0.1667, 1.0, 0.1072], ["Si", 0.3333, 0.3333, 0.1072], ["Si", 0.5, 0.6667, 0.1072], ["Si", 0.5, 0.1667, 0.1072], ["Si", 0.6667, 0.5, 0.1072], ["Si", 0.8333, 0.8333, 0.1072], ["Si", 0.6667, 1.0, 0.1072], ["Si", 0.8333, 0.3333, 0.1072], ["Si", 0.0, 0.6667, 0.1072], ["Si", 0.0, 0.1667, 0.1072], ["C", 0.1667, 0.6667, 0.1206], ["C", 0.3333, 0.0, 0.1206], ["C", 0.1667, 0.1667, 0.1206], ["C", 0.3333, 0.5, 0.1206], ["C", 0.5, 0.8333, 0.1206], ["C", 0.5, 0.3333, 0.1206], ["C", 0.6667, 0.6667, 0.1206], ["C", 0.8333, 0.0, 0.1206], ["C", 0.6667, 0.1667, 0.1206], ["C", 0.8333, 0.5, 0.1206], ["C", 0.0, 0.8333, 0.1206], ["C", 0.0, 0.3333, 0.1206], ["Si", 0.1667, 0.6667, 0.1608], ["Si", 0.3333, 0.0, 0.1608], ["Si", 0.1667, 0.1667, 0.1608], ["Si", 0.3333, 0.5, 0.1608], ["Si", 0.5, 0.8333, 0.1608], ["Si", 0.5, 0.3333, 0.1608], ["Si", 0.6667, 0.6667, 0.1608], ["Si", 0.8333, 0.0, 0.1608], ["Si", 0.6667, 0.1667, 0.1608], ["Si", 0.8333, 0.5, 0.1608], ["Si", 0.0, 0.8333, 0.1608], ["Si", 0.0, 0.3333, 0.1608], ["C", 1.0, 0.5, 0.1741], ["C", 0.1667, 0.8333, 0.1741], ["C", 0.0, 0.0, 0.1741], ["C", 0.1667, 0.3333, 0.1741], ["C", 0.3333, 0.6667, 0.1741], ["C", 0.3333, 0.1667, 0.1741], ["C", 0.5, 0.5, 0.1741], ["C", 0.6667, 0.8333, 0.1741], ["C", 0.5, 1.0, 0.1741], ["C", 0.6667, 0.3333, 0.1741], ["C", 0.8333, 0.6667, 0.1741], ["C", 0.8333, 0.1667, 0.1741], ["Si", 1.0, 0.5, 0.2144], ["Si", 0.1667, 0.8333, 0.2144], ["Si", 0.0, 0.0, 0.2144], ["Si", 0.1667, 0.3333, 0.2144], ["Si", 0.3333, 0.6667, 0.2144], ["Si", 0.3333, 0.1667, 0.2144], ["Si", 0.5, 0.5, 0.2144], ["Si", 0.6667, 0.8333, 0.2144], ["Si", 0.5, 1.0, 0.2144], ["Si", 0.6667, 0.3333, 0.2144], ["Si", 0.8333, 0.6667, 0.2144], ["Si", 0.8333, 0.1667, 0.2144], ["C", 0.1667, 0.6667, 0.2279], ["C", 0.3333, 0.0, 0.2279], ["C", 0.1667, 0.1667, 0.2279], ["C", 0.3333, 0.5, 0.2279], ["C", 0.5, 0.8333, 0.2279], ["C", 0.5, 0.3333, 0.2279], ["C", 0.6667, 0.6667, 0.2279], ["C", 0.8333, 0.0, 0.2279], ["C", 0.6667, 0.1667, 0.2279], ["C", 0.8333, 0.5, 0.2279], ["C", 0.0, 0.8333, 0.2279], ["C", 0.0, 0.3333, 0.2279], ["H", 0.1667, 0.6667, 0.2507], ["H", 0.3333, 0.0, 0.2507], ["H", 0.1667, 0.1667, 0.2507], ["H", 0.3333, 0.5, 0.2507], ["H", 0.5, 0.8333, 0.2507], ["H", 0.5, 0.3333, 0.2507], ["H", 0.6667, 0.6667, 0.2507], ["H", 0.8333, 0.0, 0.2507], ["H", 0.6667, 0.1667, 0.2507], ["H", 0.8333, 0.5, 0.2507], ["H", 0.0, 0.8333, 0.2507], ["H", 0.0, 0.3333, 0.2507], ["O", 0.57, 0.9362, 0.7249], ["Nb", 0.3849, 0.4093, 0.6888], ["O", 0.8168, 0.4597, 0.6628], ["O", 0.3366, 0.6856, 0.9648], ["Dy", 0.1928, 0.5115, 0.646], ["O", 0.2915, 0.7397, 0.8319], ["Dy", 0.675, 0.6873, 0.6492], ["Nb", 0.5879, 0.7429, 0.9285], ["O", 0.5255, 0.6846, 0.7285], ["O", 0.759, 0.4058, 0.7788], ["O", 0.0553, 0.1121, 0.7771], ["Nb", 0.6118, 0.3317, 0.6565], ["O", 0.6551, 0.1728, 0.9156], ["O", 0.1687, 0.6651, 0.9136], ["O", 0.8333, 0.1709, 0.9647], ["O", 0.6419, 0.3222, 0.6179], ["Nb", 0.5041, 0.1538, 0.9378], ["Dy", 0.2958, 0.5252, 0.8391], ["Dy", 0.6741, 0.0117, 0.6478], ["Nb", 0.4244, 0.7645, 0.7025], ["O", 0.1334, 0.024, 0.6692], ["O", 0.2623, 0.4141, 0.8009], ["O", 0.5105, 0.4969, 0.9657], ["O", 0.229, 0.3126, 0.858], ["Nb", 0.966, 0.6408, 0.6475], ["O", 0.3206, 0.3781, 0.7255], ["Dy", 0.9388, 0.9225, 0.6981], ["Dy", 0.1312, 0.9977, 0.9333], ["O", 0.0048, 0.0802, 0.8406], ["O", 0.9559, 0.65, 0.744], ["Dy", 0.6807, 0.0216, 0.8867], ["O", 0.6573, 0.9597, 0.8424], ["O", 0.4612, 0.1971, 0.744], ["Nb", 0.9507, 0.1732, 0.7542], ["Dy", 0.9749, 0.8564, 0.7764], ["O", 0.7339, 0.8801, 0.9074], ["O", 0.8281, 0.1666, 0.6191], ["O", 0.1758, 0.9472, 0.8053], ["O", 0.4409, 0.2506, 0.8045], ["O", 0.8241, 0.6448, 0.9657], ["O", 0.8986, 0.739, 0.6704], ["O", 0.3339, 0.1701, 0.964], ["O", 0.5916, 0.1635, 0.6691], ["O", 0.2641, 0.6446, 0.7225], ["Nb", 0.5537, 0.34, 0.774], ["O", 0.7969, 0.8228, 0.8053], ["O", 0.5919, 0.4871, 0.6808], ["O", 0.5148, 0.5074, 0.6204], ["O", 0.4803, 0.8382, 0.9144], ["O", 0.6678, 0.8404, 0.6185], ["Nb", 0.2161, 0.7897, 0.8018], ["O", 0.9975, 0.9967, 0.9653], ["O", 0.4515, 0.8464, 0.6662], ["O", 0.8214, 0.8544, 0.7422], ["O", 0.0066, 0.5102, 0.619], ["O", 0.1946, 0.3171, 0.6697], ["O", 0.9626, 0.132, 0.7178], ["O", 0.3403, 0.8957, 0.769], ["Dy", 0.3314, 0.5338, 0.7586], ["O", 0.8332, 0.6625, 0.6182], ["Nb", 0.6325, 0.8092, 0.8192], ["O", 0.5278, 0.4906, 0.7685], ["O", 0.6585, 0.3255, 0.9654], ["O", 0.9174, 0.1907, 0.8924], ["O", 0.4891, 0.9954, 0.6188], ["O", 0.0448, 0.9813, 0.8914], ["Nb", 0.6494, 0.8569, 0.7496], ["O", 0.1747, 0.6152, 0.7797], ["O", 0.1379, 0.6799, 0.6653], ["O", 0.5249, 0.7709, 0.7833], ["O", 0.3939, 0.5445, 0.9184], ["O", 0.5045, 0.3301, 0.9237], ["Nb", 0.298, 0.7906, 0.9359], ["O", 0.3915, 0.2531, 0.6661], ["O", 0.9985, 0.3695, 0.7565], ["O", 0.3323, 0.921, 0.7037], ["O", 0.1977, 0.3511, 0.9649], ["O", 0.999, 0.6746, 0.7997], ["O", 0.1431, 0.8193, 0.6195], ["O", 0.4965, 0.0157, 0.9659], ["Nb", 0.184, 0.1671, 0.642], ["O", 0.7469, 0.8883, 0.6763], ["O", 0.3418, 0.9964, 0.9199], ["O", 0.0004, 0.489, 0.9649], ["Dy", 0.2087, 0.1906, 0.8138], ["O", 0.1767, 0.8375, 0.9635], ["O", 0.1734, 0.3279, 0.6174], ["Nb", 0.321, 0.9956, 0.7378], ["Dy", 0.3162, 0.9349, 0.6517], ["O", 0.6521, 0.8154, 0.9651], ["O", 0.023, 0.0328, 0.6185], ["Nb", 0.9623, 0.5308, 0.769], ["O", 0.1354, 0.9614, 0.7384], ["O", 0.2067, 0.2266, 0.9148], ["O", 0.5261, 0.6438, 0.8397], ["O", 0.3297, 0.6625, 0.6175], ["O", 0.3167, 0.1462, 0.6175], ["O", 0.8241, 0.4704, 0.9163], ["O", 0.4023, 0.5905, 0.6768], ["Dy", 0.9081, 0.3281, 0.9325], ["Nb", 0.06, 0.1475, 0.8763], ["O", 0.6668, 0.6233, 0.9156], ["Nb", 0.3422, 0.3751, 0.9374], ["Nb", 0.7078, 0.505, 0.9377], ["O", 0.7605, 0.0554, 0.7672]]}, "definitions": "The barrier for holes is the channel's valence edge less the insulator's, and that for electrons is the insulator's conduction edge less the channel's. By our own rule, the glass's valence edge passes over one filled level for every 20 anions, which in oxides usually puts it 0.2 to 0.7 eV under the highest, and with nitrogen can put it further. Its conduction edge passes over up to as many empty levels that are spread over fewer than ten atoms.", "run_times": ["r²SCAN and HSE06 on the channel's crystal in our DFT code (8 atoms): 8 s on 16 vCPUs (Intel Xeon).", "melt, quench and vibrations of the glass with PET-MAD, 6 runs (99 atoms): 1,529 to 1,780 s each on 4 vCPUs (AMD EPYC).", "r²SCAN relaxation of the glass in our DFT code, 6 runs (99 atoms): 375 to 943 s each on 16 vCPUs (Intel Xeon).", "levels of the glass in our DFT code, once with HSE06 and twice with dielectric-dependent PBE0, 6 runs (99 atoms): 357 to 596 s each on 16 vCPUs (Intel Xeon).", "melt and quench of the insulator on the channel with PET-MAD, 10 runs (273 atoms): 925 to 1,387 s each on 16 vCPUs (AMD EPYC, Intel Xeon).", "r²SCAN relaxation of the stack in our DFT code, 10 runs (369 atoms): 254 to 592 s each on 16 vCPUs (Intel Xeon)."]}